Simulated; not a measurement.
{"series": "Knocking F off fluorinated bixbyite In₂O₃(111), with 3.4 bridging F per nm², from atom 123", "what_changes": "the kick's angle from the normal, at one azimuth", "about": "These values are gathered from the members' own records, and the series may have further members that aren't given here. A pair of members is compared in the methods that have both. The methods disagree on it if two put it in opposite orders, each by more than any stated margin, and it's otherwise too close to tell if one is within that margin. Signs are counted likewise. A percentage is null where the mean size is within the margin. Agreement between methods doesn't show that they're right.", "quantities": [{"quantity": "the least kick that takes it off, in eV", "methods_and_checks": ["Molecular dynamics in r²SCAN in VASP, on few k-points, with each threshold found to within 3%. Where surfaces are compared, each has one site, chosen for its few bonds to the host, and beside a foreign atom if any is. It needn't be the easiest site. A group's atoms all get the same velocity, and the threshold for a recoil of just one of them could be quite different. A sample was searched again in other functionals. Three thresholds in r²SCAN were checked against electron-beam damage. A threshold's largest part is the energy to free an atom, which was checked by 24 elements' cohesive energies, without zero-point or spin–orbit terms. In r²SCAN those are a mean of 0.36 eV (6%) off, and the differences between elements 0.51 eV (25%), of which 94% have the right sign. The three thresholds meet the marks that were set beforehand, and those differences miss theirs, of 20%. Neither check has a surface of this sort, so it's unchecked."], "members": [{"member": "0°", "note": "Its own record lists doubts.", "r²SCAN": 5.11}, {"member": "25°", "note": "After a weaker kick it comes back while moving fast sideways, and might then bounce off.", "r²SCAN": 6.36}, {"member": "50°", "note": "After a weaker kick it comes back while moving fast sideways, and might then bounce off.", "r²SCAN": 9.35}]}, {"quantity": "the frozen removal energy, in eV", "methods_and_checks": ["In VASP, on few k-points. The energy to take the kicked atoms far away with every atom frozen, theirs and the slab's, as single points on the r²SCAN structure. The slab and the free atoms are each neutral, and each the lowest that a few starting spins led to. The other methods start from r²SCAN's electronic states, and only rVV10 has long-range dispersion. Nothing relaxes, so it's more than a desorption energy. It can't be measured."], "members": [{"member": "0°", "note": "Its own record lists doubts.", "r²SCAN": 5.19, "r²SCAN+rVV10": 5.24, "PBEsol": 5.03, "RPBE": 4.61, "HSE06": 5.11}, {"member": "25°", "r²SCAN": 5.19, "r²SCAN+rVV10": 5.24, "PBEsol": 5.03, "RPBE": 4.61, "HSE06": 5.11}, {"member": "50°", "r²SCAN": 5.19, "r²SCAN+rVV10": 5.24, "PBEsol": 5.03, "RPBE": 4.61, "HSE06": 5.11}], "agreement": {"margin": 0.1, "all methods": {"on_each_member's_sign": {"agree": 3, "disagree": 0}, "on_each_pair's_order": {"agree": 0, "disagree": 0, "too_close_to_tell": 3}}, "r²SCAN+rVV10 against r²SCAN": {"on_each_member's_sign": {"agree": 3, "disagree": 0}, "on_each_pair's_order": {"agree": 0, "disagree": 0, "too_close_to_tell": 3}, "mean_difference": 0.05, "mean_absolute_difference_as_percent_of_the_mean_size": 1.0, "mean_absolute_difference_in_changes_between_members_as_percent_of_their_mean_size": null}, "PBEsol against r²SCAN": {"on_each_member's_sign": {"agree": 3, "disagree": 0}, "on_each_pair's_order": {"agree": 0, "disagree": 0, "too_close_to_tell": 3}, "mean_difference": -0.16, "mean_absolute_difference_as_percent_of_the_mean_size": 3.1, "mean_absolute_difference_in_changes_between_members_as_percent_of_their_mean_size": null}, "RPBE against r²SCAN": {"on_each_member's_sign": {"agree": 3, "disagree": 0}, "on_each_pair's_order": {"agree": 0, "disagree": 0, "too_close_to_tell": 3}, "mean_difference": -0.58, "mean_absolute_difference_as_percent_of_the_mean_size": 11.2, "mean_absolute_difference_in_changes_between_members_as_percent_of_their_mean_size": null}, "HSE06 against r²SCAN": {"on_each_member's_sign": {"agree": 3, "disagree": 0}, "on_each_pair's_order": {"agree": 0, "disagree": 0, "too_close_to_tell": 3}, "mean_difference": -0.08, "mean_absolute_difference_as_percent_of_the_mean_size": 1.5, "mean_absolute_difference_in_changes_between_members_as_percent_of_their_mean_size": null}}}]}